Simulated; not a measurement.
{"formula": "CaFe4(PO4)4", "space_group": "P1", "property": "infrared spectrum", "method": {"name": "r²SCAN+U (U = 2.5 eV on Fe), from the harmonic vibrations at Γ and the Born charges, with those charges from Berry phases, and with the electronic permittivity in HSE06", "program": "dft", "known_error": "In our tests of r²SCAN on 200 measured infrared and Raman lines of 41 crystals, half of the frequencies were within 1.6% and nine in ten within 7%, soft ones worst, but no intensity was compared with a measurement; none of those tests was on a magnet."}, "notes": ["In our tests HSE06's electronic permittivity was 5% below the measured one in MnO, and 7 to 25% below PBEsol+U's in four oxides.", "By symmetry, the optical modes are 72A, seen in both Raman and infrared spectra.", "Only a few kinds of bond are examined in naming a mode's motion, so it may also stretch others.", "The lines are at their harmonic, transverse frequencies. Stability away from Γ wasn't calculated. Intensities are areas, averaged over directions and for a mole of the formula as it's written. A relative one has the largest as 100. Only the main shares of the kinetic energy are given.", "The remaining notes are on the crystal's structure and ground state.", "In our tests on oxides, the gap in r²SCAN with a U missed measured ones by 0.5 eV on average, and was about as often too wide as too narrow.", "r²SCAN+U can choose the wrong magnetic order, or give one to a crystal that really has none."], "caution": "The crystal's structure or ground state is in some doubt; see the notes after the results.", "structure": {"cell": {"a": 5.371, "b": 8.455, "c": 8.719, "alpha": 93.58, "beta": 93.69, "gamma": 102.97}, "sites": [["Ca", "1a", -0.0054, -0.0029, -0.0012], ["Fe", "1a", 0.2915, 0.6819, 0.0133], ["Fe", "1a", 0.3842, 0.2408, 0.4971], ["Fe", "1a", 0.7477, 0.7901, 0.5145], ["Fe", "1a", 0.7084, 0.3201, 0.0139], ["P", "1a", 0.1943, 0.3231, 0.1717], ["P", "1a", 0.2482, 0.852, 0.3388], ["P", "1a", 0.7403, 0.6687, 0.8386], ["P", "1a", 0.884, 0.1785, 0.6746], ["O", "1a", 0.0284, 0.7482, 0.8577], ["O", "1a", 0.1674, 0.2538, 0.6548], ["O", "1a", 0.1601, 0.4764, 0.0969], ["O", "1a", 0.1737, 0.8458, 0.1658], ["O", "1a", 0.3004, 0.0281, 0.4086], ["O", "1a", 0.325, 0.3682, 0.3361], ["O", "1a", 0.3512, 0.2256, 0.0761], ["O", "1a", 0.4889, 0.7829, 0.3579], ["O", "1a", 0.6107, 0.7915, 0.9272], ["O", "1a", 0.6435, 0.6485, 0.6661], ["O", "1a", 0.7182, 0.2749, 0.5876], ["O", "1a", 0.6636, 0.5065, 0.9074], ["O", "1a", 0.8209, 0.9992, 0.6102], ["O", "1a", 0.8423, 0.1802, 0.846], ["O", "1a", 0.922, 0.2115, 0.1684], ["O", "1a", 1.0317, 0.7477, 0.4204]], "relaxed_in": "r²SCAN+U (U = 2.5 eV on Fe)", "starting_structure": "a calculated one from the Alexandria database"}, "values": {"infrared_active_lines": 72, "strongest_line_cm-1": 1012, "its_intensity_km_per_mol": 2634, "total_intensity_km_per_mol": 19447, "highest_polar_longitudinal_frequency_cm-1": 1204, "lines": [{"frequency_cm-1": 50, "symmetry": "A", "relative_intensity": 0, "raman_active": true, "kinetic_energy": "O 39%, Fe 38%, P 16%"}, {"frequency_cm-1": 62, "symmetry": "A", "relative_intensity": 2, "raman_active": true, "kinetic_energy": "O 58%, Fe 24%"}, {"frequency_cm-1": 71, "symmetry": "A", "relative_intensity": 0, "raman_active": true, "kinetic_energy": "O 53%, Fe 32%"}, {"frequency_cm-1": 74, "symmetry": "A", "relative_intensity": 0, "raman_active": true, "kinetic_energy": "O 48%, Fe 38%"}, {"frequency_cm-1": 77, "symmetry": "A", "relative_intensity": 0, "raman_active": true, "kinetic_energy": "O 57%, Fe 27%"}, {"frequency_cm-1": 92, "symmetry": "A", "relative_intensity": 0, "raman_active": true, "kinetic_energy": "O 55%, Fe 24%, P 18%"}, {"frequency_cm-1": 94, "symmetry": "A", "relative_intensity": 0, "raman_active": true, "kinetic_energy": "O 78%", "motion": "turns PO₄ groups"}, {"frequency_cm-1": 102, "symmetry": "A", "relative_intensity": 0, "raman_active": true, "kinetic_energy": "O 55%, Fe 38%"}, {"frequency_cm-1": 115, "symmetry": "A", "relative_intensity": 0, "raman_active": true, "kinetic_energy": "O 47%, Fe 39%"}, {"frequency_cm-1": 120, "symmetry": "A", "relative_intensity": 0, "raman_active": true, "kinetic_energy": "O 67%, Ca 20%", "motion": "turns PO₄ groups"}, {"frequency_cm-1": 132, "symmetry": "A", "relative_intensity": 0, "raman_active": true, "kinetic_energy": "O 41%, Fe 38%"}, {"frequency_cm-1": 138, "symmetry": "A", "relative_intensity": 0, "raman_active": true, "kinetic_energy": "O 53%, Fe 24%, Ca 16%"}, {"frequency_cm-1": 143, "symmetry": "A", "relative_intensity": 1, "raman_active": true, "kinetic_energy": "O 54%, Fe 17%, Ca 17%"}, {"frequency_cm-1": 146, "symmetry": "A", "relative_intensity": 0, "raman_active": true, "kinetic_energy": "O 75%"}, {"frequency_cm-1": 159, "symmetry": "A", "relative_intensity": 0, "raman_active": true, "kinetic_energy": "O 84%", "motion": "turns PO₄ groups"}, {"frequency_cm-1": 160, "symmetry": "A", "relative_intensity": 1, "raman_active": true, "kinetic_energy": "O 83%", "motion": "turns PO₄ groups"}, {"frequency_cm-1": 167, "symmetry": "A", "relative_intensity": 0, "raman_active": true, "kinetic_energy": "O 82%", "motion": "turns PO₄ groups"}, {"frequency_cm-1": 169, "symmetry": "A", "relative_intensity": 2, "raman_active": true, "kinetic_energy": "O 52%, Fe 32%, P 17%"}, {"frequency_cm-1": 183, "symmetry": "A", "relative_intensity": 3, "raman_active": true, "kinetic_energy": "O 49%, Fe 27%, P 16%"}, {"frequency_cm-1": 200, "symmetry": "A", "relative_intensity": 1, "raman_active": true, "kinetic_energy": "O 47%, Fe 42%"}, {"frequency_cm-1": 208, "symmetry": "A", "relative_intensity": 1, "raman_active": true, "kinetic_energy": "O 61%, Fe 26%"}, {"frequency_cm-1": 223, "symmetry": "A", "relative_intensity": 8, "raman_active": true, "kinetic_energy": "O 57%, Fe 22%, Ca 19%"}, {"frequency_cm-1": 237, "symmetry": "A", "relative_intensity": 0, "raman_active": true, "kinetic_energy": "O 51%, Fe 34%"}, {"frequency_cm-1": 245, "symmetry": "A", "relative_intensity": 0, "raman_active": true, "kinetic_energy": "Fe 43%, O 42%"}, {"frequency_cm-1": 259, "symmetry": "A", "relative_intensity": 5, "raman_active": true, "kinetic_energy": "O 52%, Ca 29%"}, {"frequency_cm-1": 267, "symmetry": "A", "relative_intensity": 8, "raman_active": true, "kinetic_energy": "O 46%, Ca 29%, Fe 19%"}, {"frequency_cm-1": 276, "symmetry": "A", "relative_intensity": 8, "raman_active": true, "kinetic_energy": "O 55%, Fe 32%"}, {"frequency_cm-1": 291, "symmetry": "A", "relative_intensity": 0, "raman_active": true, "kinetic_energy": "O 50%, Fe 44%"}, {"frequency_cm-1": 295, "symmetry": "A", "relative_intensity": 4, "raman_active": true, "kinetic_energy": "O 62%, Fe 30%"}, {"frequency_cm-1": 314, "symmetry": "A", "relative_intensity": 5, "raman_active": true, "kinetic_energy": "O 64%, Fe 28%"}, {"frequency_cm-1": 318, "symmetry": "A", "relative_intensity": 6, "raman_active": true, "kinetic_energy": "O 62%, Fe 21%"}, {"frequency_cm-1": 327, "symmetry": "A", "relative_intensity": 7, "raman_active": true, "kinetic_energy": "O 45%, Fe 25%, Ca 23%"}, {"frequency_cm-1": 348, "symmetry": "A", "relative_intensity": 7, "raman_active": true, "kinetic_energy": "O 60%, Fe 31%"}, {"frequency_cm-1": 356, "symmetry": "A", "relative_intensity": 5, "raman_active": true, "kinetic_energy": "O 67%, Fe 22%"}, {"frequency_cm-1": 380, "symmetry": "A", "relative_intensity": 11, "raman_active": true, "kinetic_energy": "O 57%, Fe 30%"}, {"frequency_cm-1": 389, "symmetry": "A", "relative_intensity": 19, "raman_active": true, "kinetic_energy": "O 61%, Fe 26%"}, {"frequency_cm-1": 399, "symmetry": "A", "relative_intensity": 3, "raman_active": true, "kinetic_energy": "O 92%", "motion": "bends PO₄ groups"}, {"frequency_cm-1": 404, "symmetry": "A", "relative_intensity": 14, "raman_active": true, "kinetic_energy": "O 74%, Fe 17%"}, {"frequency_cm-1": 409, "symmetry": "A", "relative_intensity": 0, "raman_active": true, "kinetic_energy": "O 93%", "motion": "bends PO₄ groups"}, {"frequency_cm-1": 425, "symmetry": "A", "relative_intensity": 5, "raman_active": true, "kinetic_energy": "O 79%", "motion": "bends PO₄ groups"}, {"frequency_cm-1": 447, "symmetry": "A", "relative_intensity": 4, "raman_active": true, "kinetic_energy": "O 90%", "motion": "bends PO₄ groups"}, {"frequency_cm-1": 454, "symmetry": "A", "relative_intensity": 9, "raman_active": true, "kinetic_energy": "O 87%", "motion": "bends PO₄ groups"}, {"frequency_cm-1": 485, "symmetry": "A", "relative_intensity": 8, "raman_active": true, "kinetic_energy": "O 92%", "motion": "bends PO₄ groups"}, {"frequency_cm-1": 499, "symmetry": "A", "relative_intensity": 3, "raman_active": true, "kinetic_energy": "O 87%", "motion": "bends PO₄ groups"}, {"frequency_cm-1": 523, "symmetry": "A", "relative_intensity": 4, "raman_active": true, "kinetic_energy": "O 75%, P 23%", "motion": "bends PO₄ groups"}, {"frequency_cm-1": 529, "symmetry": "A", "relative_intensity": 3, "raman_active": true, "kinetic_energy": "O 66%, P 31%", "motion": "bends PO₄ groups"}, {"frequency_cm-1": 530, "symmetry": "A", "relative_intensity": 0, "raman_active": true, "kinetic_energy": "O 73%, P 24%", "motion": "bends PO₄ groups"}, {"frequency_cm-1": 539, "symmetry": "A", "relative_intensity": 1, "raman_active": true, "kinetic_energy": "O 63%, P 32%", "motion": "bends PO₄ groups"}, {"frequency_cm-1": 595, "symmetry": "A", "relative_intensity": 3, "raman_active": true, "kinetic_energy": "O 62%, P 29%", "motion": "bends PO₄ groups"}, {"frequency_cm-1": 605, "symmetry": "A", "relative_intensity": 3, "raman_active": true, "kinetic_energy": "O 61%, P 30%", "motion": "bends PO₄ groups"}, {"frequency_cm-1": 613, "symmetry": "A", "relative_intensity": 7, "raman_active": true, "kinetic_energy": "O 59%, P 30%", "motion": "bends PO₄ groups"}, {"frequency_cm-1": 617, "symmetry": "A", "relative_intensity": 2, "raman_active": true, "kinetic_energy": "O 59%, P 28%", "motion": "bends PO₄ groups"}, {"frequency_cm-1": 630, "symmetry": "A", "relative_intensity": 19, "raman_active": true, "kinetic_energy": "O 66%, P 30%", "motion": "bends PO₄ groups"}, {"frequency_cm-1": 649, "symmetry": "A", "relative_intensity": 0, "raman_active": true, "kinetic_energy": "O 62%, P 29%", "motion": "bends PO₄ groups"}, {"frequency_cm-1": 661, "symmetry": "A", "relative_intensity": 5, "raman_active": true, "kinetic_energy": "O 66%, P 26%", "motion": "bends PO₄ groups"}, {"frequency_cm-1": 680, "symmetry": "A", "relative_intensity": 2, "raman_active": true, "kinetic_energy": "O 72%, P 21%", "motion": "bends PO₄ groups"}, {"frequency_cm-1": 936, "symmetry": "A", "relative_intensity": 19, "raman_active": true, "kinetic_energy": "O 70%, P 29%", "motion": "stretches P–O"}, {"frequency_cm-1": 963, "symmetry": "A", "relative_intensity": 7, "raman_active": true, "kinetic_energy": "O 90%", "motion": "stretches P–O"}, {"frequency_cm-1": 977, "symmetry": "A", "relative_intensity": 46, "raman_active": true, "kinetic_energy": "O 59%, P 40%", "motion": "stretches P–O antisymmetrically"}, {"frequency_cm-1": 991, "symmetry": "A", "relative_intensity": 34, "raman_active": true, "kinetic_energy": "O 77%, P 22%", "motion": "stretches P–O"}, {"frequency_cm-1": 1002, "symmetry": "A", "relative_intensity": 9, "raman_active": true, "kinetic_energy": "O 65%, P 35%", "motion": "stretches P–O antisymmetrically"}, {"frequency_cm-1": 1006, "symmetry": "A", "relative_intensity": 77, "raman_active": true, "kinetic_energy": "O 64%, P 36%", "motion": "stretches P–O antisymmetrically"}, {"frequency_cm-1": 1012, "symmetry": "A", "relative_intensity": 100, "raman_active": true, "kinetic_energy": "O 63%, P 37%", "motion": "stretches P–O antisymmetrically"}, {"frequency_cm-1": 1017, "symmetry": "A", "relative_intensity": 34, "raman_active": true, "kinetic_energy": "O 67%, P 33%", "motion": "stretches P–O antisymmetrically"}, {"frequency_cm-1": 1023, "symmetry": "A", "relative_intensity": 10, "raman_active": true, "kinetic_energy": "O 65%, P 35%", "motion": "stretches P–O antisymmetrically"}, {"frequency_cm-1": 1036, "symmetry": "A", "relative_intensity": 25, "raman_active": true, "kinetic_energy": "O 85%", "motion": "stretches P–O"}, {"frequency_cm-1": 1049, "symmetry": "A", "relative_intensity": 0, "raman_active": true, "kinetic_energy": "O 94%", "motion": "stretches P–O"}, {"frequency_cm-1": 1065, "symmetry": "A", "relative_intensity": 71, "raman_active": true, "kinetic_energy": "O 71%, P 28%", "motion": "stretches P–O antisymmetrically"}, {"frequency_cm-1": 1097, "symmetry": "A", "relative_intensity": 20, "raman_active": true, "kinetic_energy": "O 65%, P 35%", "motion": "stretches P–O antisymmetrically"}, {"frequency_cm-1": 1129, "symmetry": "A", "relative_intensity": 55, "raman_active": true, "kinetic_energy": "O 66%, P 34%", "motion": "stretches P–O antisymmetrically"}, {"frequency_cm-1": 1158, "symmetry": "A", "relative_intensity": 13, "raman_active": true, "kinetic_energy": "O 63%, P 37%", "motion": "stretches P–O antisymmetrically"}, {"frequency_cm-1": 1162, "symmetry": "A", "relative_intensity": 9, "raman_active": true, "kinetic_energy": "O 66%, P 33%", "motion": "stretches P–O antisymmetrically"}]}, "ground_state": {"method": "r²SCAN+U", "program": "dft", "energy_above_hull_meV_per_atom": 74, "magnetic_order": "ferrimagnetic"}, "notes_on_the_results": {"notes": ["The Born charges, as means over directions and each element's atoms, are 2.39 for Ca, 2.67 for Fe, 3.78 for P and −1.76 for O. A line's dipole needn't follow from the mean Born charges, since their principal values run from 1.67 to 2.87 for Ca, from 1.87 to 3.40 for Fe, from 2.89 to 4.66 for P and from −3.59 to −0.78 for O.", "The remaining notes are on the crystal's structure and ground state.", "The crystal's relaxation moved far from the starting structure.", "Its opposed Fe moments are equal, as in an antiferromagnet, and it counts as ferrimagnetic only because no symmetry relates their sites."]}, "run_times": {"this_property": ["r²SCAN+U finite-difference Γ-point phonons with their ground state (25 atoms, 72 k-points, spin-polarised): 85 min on 16 vCPUs (Intel Xeon).", "r²SCAN+U single point with Berry-phase polarisation, 151 runs (25 atoms, 175 k-points, spin-polarised): 99 s to 9.5 min each on 16 vCPUs, summing to 7.3 h.", "HSE06 single point (25 atoms, 24 k-points, spin-polarised): 20 min on 16 vCPUs (Intel Xeon).", "HSE06 DFPT permittivity and Born charges with their ground state (25 atoms, 24 k-points, further k-points of its own for the field's response, spin-polarised): 20 min on 32 vCPUs (Intel Xeon).", "Together these used 156 vCPU-hours."]}}